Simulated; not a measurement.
{"formula": "RbBeBr3", "space_group": "C2/m", "property": "effective masses", "method": {"name": "r²SCAN+rVV10 without spin–orbit coupling or phonons, as the bare bands' conductivity masses, averaged over each edge's carriers at 300 K", "program": "The DFT code and BoltzTraP2 26.3.1", "known_error": "We have no test on bands as narrow as its holes', whose masses depend strongly on the functional, and whose real carriers often hop as small polarons, while in our tests the electrons' masses of 12 semiconductors were 8% off HSE06's."}, "notes": ["A carrier's mass is the harmonic mean over directions.", "The distance to the next band is the least at one k-point, among the states within 0.1 eV of the edge.", "Coordinates of k are in the reciprocal axes of the conventional cell.", "The remaining notes are on the crystal's structure and ground state.", "The gap of a halide in r²SCAN+rVV10 is typically 25 to 35% too narrow, by our tests."], "values": {"electron_mass_mₑ": 0.35, "electron_masses_by_direction_mₑ": {"at 19° from the normal to the bc plane": 0.34, "across that direction": 0.35}, "electron_density_of_states_mass_mₑ": 0.34, "effective_density_of_conduction_states_at_300_K_per_cm3": 5e+18, "conduction_bottom_at": "Γ", "distance_to_the_next_conduction_band_eV": 0.46, "hole_mass_mₑ": 3.4, "hole_masses_by_direction_mₑ": {"along [10−1]": 2.2, "along b": 3.8, "at 25° from the normal to the ab plane": 6.3}, "hole_density_of_states_mass_mₑ": 7.6, "effective_density_of_valence_states_at_300_K_per_cm3": 5.3e+20, "valence_top_at": "near k = (0.27, 0, 0.28)", "distance_to_the_next_valence_band_eV": 0.0}, "structure": {"cell": {"a": 11.406, "b": 9.34, "c": 5.536, "beta": 92.31}, "sites": [["Rb", "4i", 0.1739, 0, 0.7381], ["Be", "4g", 0, 0.344, 0], ["Br", "4i", 0.3968, 0, 0.212], ["Br", "8j", 0.1133, 0.2171, 0.2323]], "relaxed_in": "r²SCAN+rVV10", "starting_structure": "a calculated one from the Open Quantum Materials Database"}, "ground_state": {"method": "r²SCAN+rVV10", "program": "dft", "energy_above_hull_meV_per_atom": 0, "magnetic_order": "none"}, "run_times": {"this_property": ["r²SCAN+rVV10 single point with band energies, 5 runs (10 atoms, 30 k-points): from 5 s (bands at 262 k-points) to 14 s (bands at 320 k-points) on 16 vCPUs, summing to 49 s.", "r²SCAN+rVV10 single point with band energies, 2 runs (10 atoms, 30 k-points): 7 s (bands at 1 k-point) and 8 s (bands at 32 k-points) on 4 vCPUs.", "BoltzTraP2, band interpolation and Boltzmann transport (10 atoms, 8 bands, 607 irreducible k-points): 33 s on 4 vCPUs (Intel Xeon).", "Together these used 16 vCPU-minutes."]}}